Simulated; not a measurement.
{"material": "amorphous Al₀.₉Zr₀.₁O₁.₃₃N₀.₁₅ on GaN", "family": "amorphous insulators on GaN and silicon carbide", "design": {"channel": "GaN", "host": "Al", "guest": "Zr", "share": 0.1, "nitrogen": 0.1}, "what": "one cell of amorphous Al₀.₉Zr₀.₁O₁.₃₃N₀.₁₅", "formula": "Al45Zr5N7O67", "method": "Quenched from the melt with the learned potential PET-MAD, which also gave the vibrations, and relaxed with its cell in r²SCAN (our DFT code). The gap with vibrations is from one snapshot, so its difference from the gap at rest is noisy. A gap is at Γ. It passes over one filled level for every 20 anions, and up to as many empty ones that are spread over fewer than ten atoms. Our DFT code is version 0.2.0, and VASP is version 6.6.1, in our patched build r10. PET-MAD gives forces in two ways, as the gradient of its energy and by a quicker direct prediction, which needn't agree with it. This cell was quenched with the gradient, and the glasses in the method's own check against measurements with the direct forces. The optical permittivity is from r²SCAN in VASP.", "check_against_measurements": {"summary": "Barriers for holes were compared with 18 photoemission values from three groups, mostly of simple oxides on GaN. A change of insulator within one group's values was 0.63 eV off, against 1.03 eV for predicting no change, but among the metal oxides alone it was hardly better than predicting no change. Barriers for electrons failed the same check (1.6 eV off, no better than no change), and oxynitrides, the interface's own dipole and the other properties are unchecked.", "properties": {"barrier for holes": {"bar": "missed, with an error in a change of 0.63 eV, where 0.5 was allowed and predicting no change gives 1.03", "least_change_taken_as_resolved": "0.65 eV"}}, "failed": {"barrier for electrons": "an error in a change of 1.63 eV, against a bar of 0.50 and 1.60 for predicting no change"}}, "known_limit": "Against 12 measured cases on GaN and SiC, ten of this method's conduction edges were within about 0.8 eV, as often high as low. MgO's was about 3 eV too low, and that of an oxide of Al and Ti 1.5 eV too high. So a change in the barrier for electrons between insulators was no better than predicting none.", "caveats": ["By our own rule, a cell is partly crystallised if its cations' strongest Bragg peak is over half a perfect crystal's. Glassy ones have 0.15 to 0.4 of it, and some lie between.", "The hybrid's gaps of these glasses can miss those of real films by about 2 eV either way. Silica's is 9.9 eV against a measured 8.9 (Afanas'ev and Stesmans, 2000), and MgO's barriers on GaN are 2.3 eV for holes and 0.1 for electrons, against a measured 1.2 and 2.8 (Supardan and colleagues, 2019)."], "quench_ps": 14.1, "partly_crystallised": false, "density_g_cm3": 3.266, "optical_permittivity_zz": 3.076, "gap_ev": {"r2scan": 4.356, "hse06": 5.37, "dielectric_dependent_pbe0": 6.811, "dielectric_dependent_pbe0_with_vibrations": 6.193}, "cations": {"Al": {"anions_around": 4.356, "median_bond_angstrom": 1.807}, "Zr": {"anions_around": 6.4, "median_bond_angstrom": 2.126}}, "largest_force_left_ev_angstrom": 0.058, "structure_from_learned_potential": {"lattice_angstrom": [[11.299, 0.0, 0.0], [0.0, 11.299, 0.0], [0.0, 0.0, 11.299]], "sites_fractional": [["Al", 0.7499, 0.727, 0.445], ["O", 0.851, 0.1191, 0.2262], ["O", 0.2012, 0.6316, 0.595], ["O", 0.0198, 0.9469, 0.8642], ["Al", 0.2658, 0.2887, 0.5419], ["Al", 0.2011, 0.5315, 0.9106], ["O", 0.4646, 0.5301, 0.603], ["Al", 0.5936, 0.0544, 0.3146], ["Al", 0.219, 0.3567, 0.0841], ["Al", 0.4522, 0.0732, 0.7136], ["Al", 0.5437, 0.2851, 0.9006], ["O", 0.9765, 0.4758, 0.2942], ["O", 0.0035, 0.2337, 0.352], ["O", 0.8206, 0.7495, 0.2921], ["O", 0.2132, 0.5509, 0.3074], ["Al", 0.0592, 0.6859, 0.5445], ["Al", 0.9904, 0.9414, 0.5703], ["O", 0.7913, 0.4402, 0.6994], ["Al", 0.4846, 0.7933, 0.0793], ["Al", 0.2879, 0.7652, 0.6066], ["N", 0.9247, 0.7132, 0.8224], ["Al", 0.9697, 0.0745, 0.7754], ["O", 0.9668, 0.3617, 0.9295], ["O", 0.1354, 0.689, 0.9266], ["O", 0.4293, 0.7489, 0.6719], ["O", 0.0774, 0.19, 0.7715], ["O", 0.7455, 0.0266, 0.9702], ["Zr", 0.3719, 0.7792, 0.8467], ["O", 0.3001, 0.9083, 0.5331], ["O", 0.1375, 0.2519, 0.167], ["Zr", 0.9312, 0.5638, 0.913], ["O", 0.59, 0.7051, 0.476], ["O", 0.5689, 0.3922, 0.0483], ["Al", 0.1781, 0.7685, 0.0546], ["O", 0.8098, 0.702, 0.5951], ["O", 0.3211, 0.0803, 0.1718], ["O", 0.8576, 0.1739, 0.8255], ["N", 0.3415, 0.3432, 0.1989], ["O", 0.7888, 0.3019, 0.0801], ["Al", 0.9891, 0.9744, 0.0176], ["Al", 0.3921, 0.4756, 0.7344], ["O", 0.2605, 0.8692, 0.282], ["O", 0.4994, 0.741, 0.2214], ["Al", 0.7354, 0.2781, 0.4652], ["Al", 0.1411, 0.4853, 0.6338], ["Al", 0.6668, 0.4736, 0.8019], ["Zr", 0.6147, 0.9813, 0.865], ["Al", 0.84, 0.5241, 0.5705], ["Al", 0.2033, 0.9766, 0.1898], ["Al", 0.0007, 0.1707, 0.1976], ["O", 0.0334, 0.808, 0.6362], ["O", 0.7767, 0.2017, 0.6037], ["O", 0.5824, 0.0021, 0.6554], ["O", 0.9966, 0.5491, 0.5769], ["O", 0.2216, 0.8123, 0.7503], ["Al", 0.4681, 0.0796, 0.0948], ["O", 0.0844, 0.7519, 0.4127], ["O", 0.5097, 0.4086, 0.8071], ["Al", 0.8089, 0.678, 0.1515], ["Al", 0.8787, 0.237, 0.9677], ["O", 0.0791, 0.0421, 0.2579], ["O", 0.9451, 0.0055, 0.4357], ["O", 0.4773, 0.5193, 0.3481], ["O", 0.1038, 0.048, 0.5694], ["Al", 0.4853, 0.2995, 0.137], ["Al", 0.069, 0.5626, 0.1898], ["O", 0.9425, 0.6129, 0.0908], ["Al", 0.8343, 0.8012, 0.72], ["Al", 0.7321, 0.2181, 0.2035], ["N", 0.747, 0.545, 0.933], ["O", 0.3282, 0.5799, 0.8339], ["O", 0.3533, 0.7254, 0.4182], ["O", 0.6961, 0.3203, 0.8588], ["Al", 0.0715, 0.1061, 0.4125], ["O", 0.887, 0.9044, 0.1141], ["Al", 0.0963, 0.3216, 0.8453], ["O", 0.2276, 0.3574, 0.9278], ["Al", 0.369, 0.8833, 0.392], ["Al", 0.7134, 0.4455, 0.0592], ["N", 0.8713, 0.97, 0.6759], ["Zr", 0.7295, 0.0256, 0.5661], ["Zr", 0.8554, 0.936, 0.2945], ["O", 0.3612, 0.3667, 0.4475], ["O", 0.754, 0.8869, 0.4537], ["Al", 0.8114, 0.4707, 0.3174], ["O", 0.8662, 0.3827, 0.4819], ["Al", 0.4921, 0.6729, 0.3555], ["Al", 0.2065, 0.7159, 0.3248], ["O", 0.1302, 0.7083, 0.1853], ["Al", 0.6726, 0.6959, 0.9006], ["N", 0.5695, 0.1698, 0.2], ["Al", 0.7163, 0.9207, 0.0829], ["O", 0.6283, 0.6192, 0.7501], ["O", 0.1318, 0.9187, 0.0643], ["O", 0.4793, 0.9814, 0.3786], ["O", 0.7026, 0.8286, 0.8098], ["Al", 0.2663, 0.2053, 0.2609], ["O", 0.0947, 0.4822, 0.7924], ["O", 0.1549, 0.5005, 0.0693], ["Al", 0.0683, 0.7952, 0.8037], ["O", 0.4235, 0.9503, 0.8134], ["O", 0.3433, 0.1481, 0.6307], ["O", 0.4469, 0.2108, 0.0077], ["O", 0.9784, 0.1321, 0.0377], ["Al", 0.5478, 0.6621, 0.6242], ["O", 0.5216, 0.7218, 0.9399], ["O", 0.7404, 0.3309, 0.31], ["O", 0.7181, 0.7613, 0.0516], ["Al", 0.2564, 0.0555, 0.5418], ["O", 0.3299, 0.7894, 0.0311], ["O", 0.7717, 0.5689, 0.4312], ["Al", 0.3342, 0.4553, 0.3175], ["O", 0.1254, 0.3696, 0.5197], ["O", 0.6145, 0.3532, 0.5191], ["O", 0.2749, 0.3924, 0.6708], ["N", 0.2325, 0.1602, 0.4167], ["Al", 0.4974, 0.4349, 0.484], ["O", 0.7464, 0.5346, 0.1865], ["Al", 0.7844, 0.2804, 0.7352], ["Al", 0.0078, 0.3736, 0.417], ["O", 0.5442, 0.1503, 0.8139], ["O", 0.6904, 0.1255, 0.4158], ["N", 0.5402, 0.9439, 0.0418], ["O", 0.6885, 0.955, 0.2347]]}, "structure_after_r2scan": {"lattice_angstrom": [[11.445, 0.034, 0.145], [0.034, 11.175, 0.157], [0.145, 0.157, 11.294]], "sites_fractional": [["Al", 0.7512, 0.7266, 0.4475], ["O", 0.8539, 0.1247, 0.227], ["O", 0.2006, 0.6294, 0.594], ["O", 0.0222, 0.9484, 0.8627], ["Al", 0.2652, 0.286, 0.5411], ["Al", 0.1975, 0.532, 0.9083], ["O", 0.4621, 0.5272, 0.6025], ["Al", 0.5953, 0.0568, 0.3186], ["Al", 0.2226, 0.3602, 0.0853], ["Al", 0.446, 0.0597, 0.7082], ["Al", 0.5386, 0.2669, 0.8808], ["O", 0.9801, 0.4782, 0.2944], ["O", 0.0051, 0.2347, 0.3521], ["O", 0.8222, 0.7526, 0.2919], ["O", 0.2259, 0.5546, 0.3093], ["Al", 0.0607, 0.6857, 0.5461], ["Al", 0.9868, 0.9421, 0.5692], ["O", 0.7911, 0.4387, 0.7033], ["Al", 0.479, 0.7971, 0.0798], ["Al", 0.2934, 0.7602, 0.5952], ["N", 0.9319, 0.7118, 0.8253], ["Al", 0.9718, 0.077, 0.7718], ["O", 0.9698, 0.3622, 0.934], ["O", 0.1505, 0.6995, 0.922], ["O", 0.4264, 0.7463, 0.672], ["O", 0.0803, 0.1925, 0.7703], ["O", 0.7331, 0.0192, 0.9561], ["Zr", 0.3547, 0.7715, 0.8452], ["O", 0.2971, 0.9085, 0.5255], ["O", 0.1395, 0.2534, 0.1662], ["Zr", 0.9228, 0.5589, 0.9106], ["O", 0.5921, 0.703, 0.4768], ["O", 0.5647, 0.4279, 0.0815], ["Al", 0.1797, 0.7698, 0.0563], ["O", 0.8122, 0.6991, 0.5971], ["O", 0.3225, 0.0835, 0.171], ["O", 0.8636, 0.1789, 0.828], ["N", 0.3412, 0.3447, 0.1987], ["O", 0.7828, 0.3059, 0.0771], ["Al", 0.9932, 0.975, 0.0165], ["Al", 0.3879, 0.4695, 0.7331], ["O", 0.2639, 0.8649, 0.2749], ["O", 0.4973, 0.7429, 0.2225], ["Al", 0.7371, 0.2779, 0.4684], ["Al", 0.1416, 0.4823, 0.6326], ["Al", 0.6618, 0.4693, 0.8054], ["Zr", 0.6005, 0.9584, 0.8667], ["Al", 0.8428, 0.5244, 0.5727], ["Al", 0.2058, 0.9786, 0.1861], ["Al", 0.0038, 0.1732, 0.198], ["O", 0.0261, 0.8061, 0.6365], ["O", 0.7728, 0.1982, 0.6075], ["O", 0.5769, 0.9874, 0.6527], ["O", 0.9978, 0.5466, 0.5788], ["O", 0.2196, 0.8132, 0.7363], ["Al", 0.4732, 0.0864, 0.1025], ["O", 0.0889, 0.7546, 0.4139], ["O", 0.5033, 0.4026, 0.8076], ["Al", 0.8131, 0.687, 0.1501], ["Al", 0.8796, 0.2383, 0.9707], ["O", 0.0833, 0.0431, 0.2572], ["O", 0.9472, 0.0041, 0.4325], ["O", 0.4821, 0.5187, 0.3493], ["O", 0.0994, 0.0475, 0.5709], ["Al", 0.4899, 0.3102, 0.1397], ["Al", 0.0609, 0.5654, 0.1817], ["O", 0.943, 0.6175, 0.0835], ["Al", 0.8419, 0.7982, 0.7194], ["Al", 0.7328, 0.2225, 0.2072], ["N", 0.7419, 0.5435, 0.9323], ["O", 0.3279, 0.5752, 0.833], ["O", 0.3569, 0.7263, 0.4252], ["O", 0.6865, 0.3118, 0.8561], ["Al", 0.073, 0.105, 0.4115], ["O", 0.8861, 0.9056, 0.1112], ["Al", 0.0983, 0.3206, 0.8482], ["O", 0.2257, 0.3571, 0.929], ["Al", 0.3677, 0.8844, 0.3852], ["Al", 0.7098, 0.4547, 0.0708], ["N", 0.8708, 0.9719, 0.678], ["Zr", 0.7272, 0.0212, 0.5714], ["Zr", 0.8555, 0.9395, 0.2936], ["O", 0.3665, 0.3617, 0.4481], ["O", 0.756, 0.8876, 0.4544], ["Al", 0.8167, 0.4732, 0.3208], ["O", 0.8691, 0.3806, 0.4852], ["Al", 0.4943, 0.6735, 0.3584], ["Al", 0.2058, 0.7134, 0.3222], ["O", 0.1234, 0.7089, 0.1865], ["Al", 0.6689, 0.6941, 0.8989], ["N", 0.5721, 0.1767, 0.2048], ["Al", 0.7109, 0.9235, 0.0822], ["O", 0.6206, 0.6142, 0.7521], ["O", 0.1351, 0.922, 0.0629], ["O", 0.4777, 0.9819, 0.3733], ["O", 0.708, 0.8212, 0.804], ["Al", 0.266, 0.2063, 0.2613], ["O", 0.0959, 0.4838, 0.7929], ["O", 0.1552, 0.5045, 0.0682], ["Al", 0.0715, 0.7975, 0.8005], ["O", 0.4103, 0.9432, 0.8146], ["O", 0.3398, 0.1426, 0.6285], ["O", 0.4614, 0.221, 0.0107], ["O", 0.9798, 0.1332, 0.0389], ["Al", 0.5445, 0.659, 0.6257], ["O", 0.5233, 0.7455, 0.9314], ["O", 0.7474, 0.3327, 0.3132], ["O", 0.7166, 0.7626, 0.051], ["Al", 0.2512, 0.0537, 0.5426], ["O", 0.3303, 0.782, 0.0342], ["O", 0.7764, 0.5691, 0.4342], ["Al", 0.3418, 0.4553, 0.3172], ["O", 0.127, 0.369, 0.5187], ["O", 0.6168, 0.3539, 0.5222], ["O", 0.2729, 0.3884, 0.6702], ["N", 0.2309, 0.1601, 0.4168], ["Al", 0.4984, 0.432, 0.4849], ["O", 0.7571, 0.541, 0.1906], ["Al", 0.7831, 0.2773, 0.7362], ["Al", 0.0102, 0.373, 0.4192], ["O", 0.5354, 0.1342, 0.8065], ["O", 0.6901, 0.1251, 0.4196], ["N", 0.5359, 0.9483, 0.05], ["O", 0.6911, 0.9608, 0.2347]]}, "run_times": ["r²SCAN and HSE06 on the channel's crystal in our DFT code (4 atoms): 11 s on 16 vCPUs (Intel Xeon).", "melt and quench of the insulator on the channel with PET-MAD, 10 runs (303 atoms): 1,510 to 3,004 s each on 16 vCPUs (AMD EPYC).", "r²SCAN relaxation of the stack in our DFT code, 10 runs (393 atoms): 268 to 513 s each on 16 vCPUs (AMD EPYC, Intel Xeon).", "melt, quench and vibrations of the glass with PET-MAD, on its energy's gradient, 6 runs (124 atoms): 4,601 to 4,819 s each on 4 vCPUs (AMD EPYC).", "r²SCAN relaxation of the glass in our DFT code, 6 runs (124 atoms): 85 to 219 s each on 16 vCPUs (AMD EPYC, Intel Xeon).", "levels of the glass in our DFT code, once with HSE06 and twice with dielectric-dependent PBE0, 6 runs (124 atoms): 155 to 206 s each on 16 vCPUs (AMD EPYC)."]}